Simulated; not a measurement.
{"formula": "Pr2Co2Al", "space_group": "C2/c", "property": "Bader charges", "method": {"name": "r²SCAN, with Bader's analysis of the density", "program": "our DFT code", "known_error": "In our tests on ten compounds of lanthanides with 4f in the core, our DFT code's charge on the lanthanide was 0.03 to 0.08 e higher than VASP's, and no other element's differed by more."}, "notes": ["A Bader charge is not an oxidation state: in a salt it's usually smaller, and in an alloy it also counts how the atoms share the space.", "Our own script averages the atoms' charges, and gives any maximum of the density on a bond between two like atoms of a non-metal or metalloid to those atoms.", "Electrons between the atoms, as in an electride, count as an atom's unless the density has a maximum there.", "The remaining notes are on the crystal's structure and ground state.", "A real form can lie above another if it is made at high pressure or temperature. DFT can also misrank two forms, as r²SCAN puts rutile above anatase, and hcp Co above bcc.", "Pr is calculated as trivalent, with its 4f electrons held in the core, so their moment and levels are left out. Its PAW file is pslibrary's, regenerated with an added f projector that was set by agreement with VASP.", "r²SCAN puts the magnetic metals Cr, Fe and Co too low in energy beside many of their compounds, so one that has been made can seem unstable, most of all where that element is among its competing phases.", "r²SCAN can give a metal moments that are too large, or that the real one lacks, and can choose the wrong order."], "values": {"mean_charges_e": {"Pr": 1.18, "Co": -1.24, "Al": 0.12}, "mean_basin_volumes_Å3": {"Pr": 21.9, "Co": 20.6, "Al": 18.4}}, "structure": {"cell": {"a": 9.459, "b": 5.789, "c": 7.761, "beta": 103}, "sites": [["Pr", "8f", 0.1469, 0.1398, 0.1472], ["Co", "8f", 0.1478, 0.355, 0.5059], ["Al", "4e", 0, 0.6162, 0.25]], "relaxed_in": "r²SCAN", "starting_structure": "a measured one from the Crystallography Open Database"}, "ground_state": {"method": "r²SCAN", "program": "our DFT code", "energy_above_hull_meV_per_atom": 105, "magnetic_order_without_4f_moments": "antiferromagnetic"}, "notes_on_the_results": {"notes": ["The remaining notes are on the crystal's structure and ground state.", "Another structure of this formula, a measured one (COD 8104101) in space group Immm, lies 6 meV per atom below the crystal."]}, "run_times": {"this_property": ["Our DFT code, r²SCAN single point with Bader charges (20 atoms, 250 k-points, spin-polarised): 2.5 min on 16 vCPUs (AMD EPYC)."]}}